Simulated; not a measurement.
{"material": "amorphous SiO₂/largely crystalline HfO₂ with an oxide layer of 75% Yb and 25% Sr", "family": "dipole layers between amorphous silica and largely crystalline hafnia", "design": {"dopant": "Yb", "codopant": "Sr", "share": 25}, "added_cations_1e14_per_cm2": {"Sr": 1.81, "Yb": 5.44}, "method": "Learned potentials made this structure. NEP89 quenched the two films, and PET-MAD relaxed them, and then, with every mass set to 25 u, melted the middle of the stack at 5000 K, held it at 3200 K for 4.5 ps, cooled it to 1400 K in 9 ps and then to 100 K, and relaxed it. r²SCAN in VASP at 420 eV (PAW, Γ point, dipole correction) then relaxed it for up to 12 steps, towards 0.12 eV/Å. Atoms tagged 0 stayed where the potentials put them, and those tagged 2 moved as one body. A threshold shift is the vacuum step of a blank, which is the same stack with a layer of HfO₂, less this stack's. The learned potential is poor for open 4f shells, so it melted Lu in place of Yb, and only the DFT relaxation tells the two apart. There Yb is trivalent, with its 4f electrons held in the core, so their levels are left out of the gap. Our DFT code has no PAW file of Eu, Gd or Yb with 4f in the core, so VASP calculated these cells. The undoped ones are our DFT code's.", "check_against_measurements": "This method missed its check: for six elements, differences between mean shifts were 0.32 V off, where 0.25 was allowed and predicting no change gives 0.44. That supports a large change's direction, and not its size. The other quantities are unchecked. Measured with Sr alone, in other stacks: the most negative of five caps of unknown dose (Kirsch et al., Applied Physics Letters, 2008), whose shifts were 0.25 to 0.6 V in size (Sivasubramani et al., VLSI Symposium 2007). No measured shift was compared for Yb.", "limits": "There is no silicon channel, gate metal or fixed charge, and the layer was put at the interface by hand. The potentials have no explicit long-range electrostatics. PET-MAD's energies favour large dipoles more than r²SCAN's do, so it probably exaggerates differences between layers. The slab's free faces can set its gap. The melt's height is fixed by an assumed volume for each oxide, which the added thickness mostly repeats.", "note": "This is one small glass. Its step scatters from glass to glass by 0.6 to 1.2 V, depending on the layer, so only the mean of many is a prediction. A state's shares are of its weight inside VASP's PAW spheres, and another division would give other shares.", "zero_of_the_shifts": "The blank only adds HfO₂ to HfO₂, which should shift nothing, yet its vacuum step lies 0.26 ± 0.05 V from that of the stack with no layer, for an unknown cause. So the zero of these shifts is unsure by about that much, and those from the blank were mostly more negative than the measured ones.", "threshold_shift_of_all_cells_V": {"mean": -0.468, "standard_error": 0.078, "cells": 127, "mean_from_the_stack_with_no_layer": -0.205}, "r2SCAN": {"vacuum_step_hafnia_less_silica_eV": -1.004, "slab_gap_eV": 3.986, "highest_filled_state_shares": {"O": 0.95, "Si": 0.0, "Hf": 0.01, "Yb": 0.03, "Sr": 0.01}, "lowest_empty_state_shares": {"O": 0.14, "Si": 0.0, "Hf": 0.86, "Yb": 0.0, "Sr": 0.0}, "threshold_shift_V": -0.604, "largest_force_left_eV_per_angstrom": 0.101, "dopants": {"Sr": {"effective_coordination_number": 5.82, "oxygen_bond_angstrom": 2.571, "share_of_its_oxygens_on_Si": 0.17, "share_of_its_oxygens_on_Hf": 0.83}, "Yb": {"effective_coordination_number": 5.42, "oxygen_bond_angstrom": 2.202, "share_of_its_oxygens_on_Si": 0.26, "share_of_its_oxygens_on_Hf": 0.7}}, "Si_O_Si_bridges": 45, "oxygens_on_one_Si": 6, "O_O_bonds": 0}, "structure_from_the_learned_potentials": {"cell_angstrom": [10.5, 10.5, 29.0], "elements": "O O O Si O Si O Si O O O Si Si O Si O Si O O Si O O O Si Si O O O Si Si O Si O Si O Si O Si O Si O O Si O Si O O O O Si O O O O O O O O O O Si O Si O Si O O O O O Si O Hf Hf O Hf O O O O O O Hf O Hf Hf O Hf O Hf O O O O O Hf Hf Hf O O Hf O Hf O O O O Hf Hf O O O Hf O O O Hf O O Hf O O O Hf O O O O O O Hf O Hf O O O Hf O O Hf O O Hf O Yb O O O O Yb Yb Sr Sr O Yb O Yb O O Yb O O O", "tags": "1110100110100011111010010000001110010101011001001011010100111100100011102221121221221211112211121112121211212121221211222122212121112122121212211111111111111111111", "positions_angstrom": [[2.284, 5.537, 9.834], [6.29, 0.359, 11.65], [4.422, 0.281, 9.853], [3.048, 6.274, 8.569], [5.711, 5.703, 9.877], [3.704, 4.766, 6.103], [3.866, 1.414, 7.614], [5.924, 9.266, 11.508], [0.598, 8.672, 12.618], [5.513, 8.206, 5.489], [2.514, 0.69, 11.652], [8.765, 9.824, 6.421], [5.03, 0.634, 8.431], [2.208, 0.648, 5.665], [3.369, 10.065, 10.858], [6.621, 8.358, 12.679], [5.651, 7.178, 9.144], [8.955, 7.466, 11.772], [8.574, 1.578, 9.928], [8.962, 6.721, 6.613], [0.83, 4.566, 11.797], [8.94, 5.704, 7.892], [10.147, 10.12, 5.577], [1.174, 4.604, 13.451], [7.987, 1.631, 8.408], [7.657, 6.452, 5.642], [0.04, 3.918, 9.05], [5.44, 9.821, 7.539], [5.764, 9.775, 5.932], [8.961, 4.293, 8.689], [4.316, 9.206, 11.86], [7.621, 7.049, 12.603], [0.782, 0.701, 9.688], [3.611, 1.467, 6.013], [2.461, 5.691, 5.5], [1.376, 1.582, 10.898], [8.666, 0.412, 7.611], [6.433, 1.933, 12.274], [1.766, 6.825, 7.747], [1.006, 9.659, 9.266], [6.324, 6.992, 7.686], [8.047, 4.458, 10.01], [1.246, 4.329, 10.227], [6.371, 1.542, 8.481], [6.106, 6.777, 6.081], [9.063, 10.139, 11.67], [8.414, 3.063, 7.759], [5.112, 5.533, 5.677], [2.383, 9.161, 9.969], [1.471, 6.856, 6.138], [6.204, 8.402, 10.114], [10.375, 8.714, 9.938], [4.819, 0.511, 5.337], [6.934, 5.693, 12.068], [8.879, 8.308, 7.018], [1.901, 6.043, 13.746], [3.632, 4.993, 7.724], [3.628, 3.132, 5.691], [2.979, 0.114, 14.517], [8.06, 1.994, 12.461], [9.926, 8.767, 11.515], [10.257, 4.834, 14.226], [1.202, 9.896, 6.083], [1.726, 8.403, 5.604], [6.659, 4.715, 10.803], [1.096, 9.805, 7.688], [4.09, 7.516, 8.767], [7.354, 10.024, 5.605], [6.082, 3.25, 11.281], [0.062, 1.8, 11.834], [9.068, 1.246, 11.439], [10.402, 6.494, 5.871], [4.008, 9.497, 23.229], [9.265, 9.492, 23.241], [5.155, 0.744, 23.663], [2.762, 9.648, 19.552], [6.766, 4.331, 19.999], [0.229, 2.492, 21.845], [6.904, 0.376, 15.436], [5.481, 5.996, 21.844], [5.151, 4.247, 23.658], [4.567, 9.239, 18.823], [4.004, 5.994, 23.229], [8.011, 2.492, 21.658], [5.5, 0.651, 18.408], [1.346, 0.744, 22.127], [6.999, 5.975, 17.883], [0.48, 7.751, 17.647], [9.198, 4.254, 19.135], [5.534, 4.454, 18.25], [0.232, 9.494, 21.846], [8.006, 5.996, 21.658], [1.471, 0.766, 19.975], [1.498, 4.283, 20.038], [4.584, 1.106, 16.544], [1.341, 7.743, 22.123], [7.864, 5.968, 15.921], [2.501, 2.561, 19.502], [9.435, 9.066, 14.676], [2.715, 0.749, 23.602], [8.173, 9.522, 16.05], [10.408, 7.738, 23.656], [2.699, 5.852, 19.471], [5.151, 7.744, 23.66], [1.657, 6.087, 17.784], [8.133, 6.668, 14.068], [7.969, 0.744, 23.62], [5.728, 7.865, 17.863], [4.006, 2.494, 23.231], [7.063, 7.876, 16.187], [2.754, 5.99, 21.64], [9.056, 2.019, 17.6], [1.342, 4.242, 22.124], [2.76, 9.505, 21.641], [9.493, 7.537, 19.274], [5.486, 9.497, 21.85], [8.193, 2.421, 19.337], [9.648, 6.452, 16.509], [2.712, 4.245, 23.597], [9.263, 2.49, 23.241], [0.226, 5.991, 21.841], [9.509, 9.415, 17.591], [7.966, 7.745, 23.614], [6.596, 4.245, 22.14], [10.408, 4.241, 23.659], [4.569, 8.296, 16.251], [2.759, 2.492, 21.64], [6.419, 2.521, 18.057], [2.712, 7.746, 23.592], [6.773, 0.768, 20.009], [8.336, 9.386, 19.517], [9.29, 0.635, 19.703], [9.26, 5.99, 23.24], [6.897, 7.754, 19.924], [7.965, 4.243, 23.614], [8.015, 9.502, 21.659], [8.246, 5.91, 19.594], [10.412, 0.741, 23.661], [3.886, 4.021, 19.251], [6.601, 0.745, 22.144], [3.899, 1.062, 19.455], [5.485, 2.494, 21.85], [6.596, 7.745, 22.141], [1.911, 7.737, 19.944], [2.563, 1.894, 15.602], [7.838, 4.038, 15.809], [1.201, 8.001, 15.709], [2.057, 2.914, 10.322], [0.656, 0.944, 15.774], [10.439, 7.012, 14.202], [4.866, 10.034, 15.085], [10.269, 3.815, 16.552], [3.224, 6.284, 15.765], [5.012, 4.244, 16.347], [1.013, 9.807, 14.514], [4.446, 6.349, 18.446], [6.34, 2.55, 15.659], [6.957, 9.657, 17.989], [1.615, 9.444, 17.961], [0.222, 0.738, 17.944], [1.977, 3.419, 14.243], [1.762, 2.439, 17.66], [5.643, 2.06, 13.656]]}, "structure_after_r2SCAN": {"cell_angstrom": [10.5, 10.5, 29.0], "elements": "O O O Si O Si O Si O O O Si Si O Si O Si O O Si O O O Si Si O O O Si Si O Si O Si O Si O Si O Si O O Si O Si O O O O Si O O O O O O O O O O Si O Si O Si O O O O O Si O Hf Hf O Hf O O O O O O Hf O Hf Hf O Hf O Hf O O O O O Hf Hf Hf O O Hf O Hf O O O O Hf Hf O O O Hf O O O Hf O O Hf O O O Hf O O O O O O Hf O Hf O O O Hf O O Hf O O Hf O Yb O O O O Yb Yb Sr Sr O Yb O Yb O O Yb O O O", "tags": "1110100110100011111010010000001110010101011001001011010100111100100011102221121221221211112211121112121211212121221211222122212121112122121212211111111111111111111", "positions_angstrom": [[2.291, 5.541, 9.825], [6.261, 0.369, 11.58], [4.388, 0.278, 9.838], [3.048, 6.274, 8.569], [5.7, 5.711, 9.849], [3.704, 4.766, 6.103], [3.866, 1.414, 7.614], [5.896, 9.281, 11.452], [0.505, 8.693, 12.477], [5.513, 8.206, 5.489], [2.48, 0.696, 11.639], [8.765, 9.824, 6.421], [5.03, 0.634, 8.431], [2.208, 0.648, 5.665], [3.33, 10.073, 10.846], [6.582, 8.365, 12.611], [5.645, 7.182, 9.13], [8.834, 7.496, 11.529], [8.569, 1.62, 9.922], [8.962, 6.721, 6.613], [0.688, 4.66, 11.705], [8.94, 5.704, 7.892], [10.147, 10.12, 5.577], [1.137, 4.748, 13.318], [7.987, 1.631, 8.408], [7.657, 6.452, 5.642], [0.04, 3.918, 9.05], [5.44, 9.821, 7.539], [5.764, 9.775, 5.932], [8.961, 4.293, 8.689], [4.294, 9.227, 11.85], [7.594, 7.074, 12.481], [0.783, 0.741, 9.673], [3.611, 1.467, 6.013], [2.461, 5.691, 5.5], [1.342, 1.609, 10.91], [8.666, 0.412, 7.611], [6.363, 1.946, 12.186], [1.766, 6.825, 7.747], [0.987, 9.696, 9.254], [6.324, 6.992, 7.686], [8.042, 4.475, 10.002], [1.218, 4.361, 10.202], [6.371, 1.542, 8.481], [6.106, 6.777, 6.081], [8.967, 10.154, 11.599], [8.414, 3.063, 7.759], [5.112, 5.533, 5.677], [2.345, 9.162, 9.969], [1.471, 6.856, 6.138], [6.182, 8.429, 10.064], [10.305, 8.769, 9.827], [4.819, 0.511, 5.337], [6.889, 5.69, 12.048], [8.879, 8.308, 7.018], [1.864, 6.199, 13.542], [3.632, 4.993, 7.724], [3.628, 3.132, 5.691], [2.9, 0.31, 14.347], [7.985, 2.013, 12.438], [9.829, 8.789, 11.387], [10.274, 4.992, 14.176], [1.202, 9.896, 6.083], [1.726, 8.403, 5.604], [6.64, 4.721, 10.766], [1.096, 9.805, 7.688], [4.09, 7.516, 8.767], [7.354, 10.024, 5.605], [6.043, 3.259, 11.196], [0.022, 1.771, 11.854], [9.015, 1.264, 11.437], [10.402, 6.494, 5.871], [3.862, 9.765, 22.92], [9.118, 9.76, 22.932], [5.008, 1.012, 23.354], [2.661, 9.936, 19.26], [6.624, 4.599, 19.716], [0.082, 2.76, 21.536], [6.892, 0.625, 15.236], [5.334, 6.264, 21.535], [5.004, 4.514, 23.349], [4.457, 9.486, 18.549], [3.858, 6.261, 22.919], [7.864, 2.76, 21.349], [5.389, 0.876, 18.137], [1.199, 1.012, 21.818], [6.852, 6.244, 17.642], [0.435, 8.004, 17.485], [9.046, 4.52, 18.878], [5.415, 4.707, 17.979], [0.085, 9.761, 21.537], [7.86, 6.263, 21.348], [1.348, 1.039, 19.686], [1.385, 4.538, 19.742], [4.542, 1.332, 16.291], [1.194, 8.01, 21.814], [7.819, 6.219, 15.776], [2.41, 2.823, 19.234], [9.377, 9.239, 14.492], [2.568, 1.016, 23.293], [8.111, 9.741, 15.829], [10.261, 8.006, 23.347], [2.599, 6.092, 19.182], [5.004, 8.012, 23.351], [1.562, 6.293, 17.516], [8.206, 6.779, 13.915], [7.822, 1.012, 23.311], [5.613, 8.125, 17.575], [3.859, 2.761, 22.922], [6.998, 8.104, 15.929], [2.607, 6.258, 21.33], [8.937, 2.277, 17.349], [1.196, 4.51, 21.815], [2.613, 9.772, 21.332], [9.362, 7.795, 19.07], [5.339, 9.765, 21.54], [8.052, 2.667, 19.063], [9.578, 6.704, 16.4], [2.565, 4.513, 23.288], [9.116, 2.757, 22.932], [0.079, 6.259, 21.532], [9.425, 9.637, 17.379], [7.819, 8.012, 23.305], [6.45, 4.512, 21.831], [10.261, 4.509, 23.35], [4.518, 8.57, 15.968], [2.612, 2.759, 21.331], [6.301, 2.764, 17.803], [2.565, 8.014, 23.283], [6.636, 1.035, 19.729], [8.22, 9.636, 19.249], [9.149, 0.888, 19.436], [9.114, 6.258, 22.931], [6.765, 8.019, 19.646], [7.818, 4.511, 23.305], [7.868, 9.769, 21.349], [8.108, 6.184, 19.322], [10.266, 1.009, 23.352], [3.778, 4.285, 18.991], [6.454, 1.013, 21.834], [3.773, 1.307, 19.147], [5.338, 2.762, 21.541], [6.449, 8.013, 21.832], [1.752, 7.993, 19.59], [2.504, 2.098, 15.416], [7.718, 4.305, 15.664], [1.149, 8.214, 15.548], [2.03, 2.952, 10.378], [0.581, 1.15, 15.551], [10.438, 7.17, 14.102], [4.834, 10.316, 14.766], [10.223, 4.139, 16.508], [3.194, 6.521, 15.519], [4.874, 4.42, 16.106], [0.934, 10.025, 14.318], [4.323, 6.598, 18.134], [6.287, 2.771, 15.475], [6.852, 9.902, 17.721], [1.529, 9.74, 17.688], [0.11, 0.988, 17.689], [1.994, 3.549, 13.984], [1.66, 2.688, 17.416], [5.491, 2.056, 13.516]]}, "run_times": ["melt and quench of 2 cells with the learned potential PET-MAD, 64 runs (163 atoms): 2,283 to 5,986 s each on 4 vCPUs (AMD EPYC, Intel Xeon).", "r²SCAN relaxation in VASP, 127 runs (163 atoms): 1,312 to 5,011 s each on 16 vCPUs (AMD EPYC, Intel Xeon).", "HSE06 single point in VASP, 4 runs (163 atoms): 970 to 1,998 s each on 16 vCPUs (AMD EPYC)."]}